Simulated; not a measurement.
{"material": "amorphous B₃₆Ge₃₄Si₃₀ oxide", "family": "silicate glasses and oxynitrides", "design": {"base": "Si", "second": "B", "second_percent": 36, "third": "Ge", "third_percent": 34, "fourth": null, "fourth_percent": 0, "nitrogen": 0}, "nominal_atomic_percent": {"B": 12.77, "Ge": 12.06, "O": 64.54, "Si": 10.64}, "method": "The learned potential PET-MAD-S 1.6 cooled 6 melts of about 100 atoms (starting temperature 4000 to 4400 K) at 110 to 120 K/ps, with its pressure corrected to DFT's, to 45% of their starting temperature, and then to 300 K in a few ps. r²SCAN+rVV10 then relaxed each glass's atoms and volume at 0 K. Springs kept the hot anions from pairing. So fast a quench leaves more disorder than a real glass has, and the composition may really crystallise or unmix. VASP then calculated the cells in r²SCAN+rVV10 at one k-point, without spin. A learned potential proposes how the ions follow a strain or a field, and directions in which it slides are pinned. That can leave one cell's modulus a fifth too high. The moduli are Voigt's averages, an upper bound. Neighbours are counted within 1.32 times the cation's usual distance to its three nearest anions, and their means are over the cations. The mean bond length averages each kind of bond's median. The formation energy is from the elements' crystals and molecules, with no correction. The electrons' responses are plain r²SCAN's. The spectrum is of independent electrons on a finer mesh, with the empty bands raised by HSE06's shift. Tauc's line is fitted where α is 30,000 to 200,000 per cm, and no gap is given where it ends well below the cells' lowest transitions. The index is at 633 nm, from ε∞ in a finite field, with that spectrum's dispersion.", "check_against_measurements": {"summary": "Against measurements on dense films and bulk glasses of oxides and oxynitrides, this method's mean error, and its root-mean-square error in a change, were: density 1% low and 5% (45 cases); Young's modulus 18% low and 21% (29 cases); index 1% high and 3% (34 cases); dielectric constant κ 3% low and 37% (76 cases); Tauc gap 13% low and 23% (31 cases, and 1 with no value). Over amorphous materials of all sorts, they were 1% high and 2% for 50 bond lengths, and 1% high and 13% for 53 coordination numbers. No formation energy or thermal conductivity was compared.", "properties": {"density": {"bar": "met", "least_change_taken_as_resolved": "12%"}, "Young's modulus": {"bar": "missed, with an error in a change of 21% (23% among films), against a bar of 11% and 64% for predicting no change", "least_change_taken_as_resolved": "26%"}, "refractive index": {"bar": "missed, with an error in a change of 4.1% among films, against a bar of 3.5% and 19% for predicting no change", "least_change_taken_as_resolved": "7%"}, "dielectric constant κ": {"bar": "missed, with an error in a change of 37% (45% among films), against a bar of 15% and 90% for predicting no change", "least_change_taken_as_resolved": "57%"}, "Tauc gap": {"bar": "missed, with an error in a change of 23%, against a bar of 9% and 39% for predicting no change", "least_change_taken_as_resolved": "26%"}, "mean bond length": {"bar": "missed, with an error in a change of 2.7% among films, against a bar of 2% and 22% for predicting no change", "least_change_taken_as_resolved": "4%"}, "mean coordination number": {"bar": "missed, with an error in a change of 13% (15% among films), against a bar of 10% and 69% for predicting no change", "least_change_taken_as_resolved": "17%"}}}, "density_g_per_cm3": {"mean": 2.648, "standard_error": 0.04, "cells": 6}, "youngs_modulus_gpa": {"mean": 41.38, "standard_error": 1.867, "cells": 6}, "refractive_index": {"mean": 1.518, "standard_error": 0.012, "cells": 4}, "static_dielectric_constant": {"mean": 4.365, "standard_error": 0.172, "cells": 4}, "tauc_gap_ev": {"mean": 5.876, "standard_error": 0.156, "cells": 4}, "mean_coordination": {"mean": 3.651, "standard_error": 0.015, "cells": 6}, "mean_bond_length_angstrom": {"mean": 1.594, "standard_error": 0.002, "cells": 6}, "formation_energy_ev_per_atom": {"mean": -2.363, "standard_error": 0.005, "cells": 6}, "neighbours": {"B": {"O": {"number": 3.0, "median_distance_angstrom": 1.371}}, "Ge": {"O": {"number": 4.028, "median_distance_angstrom": 1.746}}, "O": {"B": {"number": 0.591, "median_distance_angstrom": 1.371}, "Ge": {"number": 0.751, "median_distance_angstrom": 1.746}, "Si": {"number": 0.663, "median_distance_angstrom": 1.621}}, "Si": {"O": {"number": 4.0, "median_distance_angstrom": 1.621}}}, "spectrum": {"note": "Near and below the gap it includes the defect states that so fast a quench leaves.", "photon_energy_ev": [4.9, 5.4, 5.9, 6.4, 6.9, 7.4, 7.9, 8.4, 8.9], "epsilon_2": [0.0, 0.0, 0.011, 0.031, 0.18, 0.44, 0.667, 0.813, 0.863]}, "notes_on_the_results": {"remarks": ["HSE06's highest filled and lowest empty levels at Γ, which may be a defect's, lie 5.41, 6.07, 6.15, 6.08 eV apart in the cells. It puts the six levels on each side of the gap 1.39 eV further apart, on average, than r²SCAN does.", "Tauc's line is fitted to the cells' mean r²SCAN spectrum of independent electrons, raised by that much, where α is 30,000 to 200,000 cm⁻¹. α first reaches 10,000 cm⁻¹ at 6.50 eV and 100,000 cm⁻¹ at 7.50 eV.", "The cells' own indices are 1.551, 1.502, 1.501, 1.517, and those cells' mean density is 2.662 g/cm³."]}, "run_times": ["melt and quench on the learned potential PET-MAD-S 1.6 (with VASP's single points, to correct its pressure), 6 runs (96 to 104 atoms): 3,520 to 12,433 s each on 4 vCPUs (Intel Xeon).", "r²SCAN+rVV10 relaxation in VASP, 6 runs (96 to 104 atoms): 685 to 949 s each on 16 vCPUs (AMD EPYC).", "r²SCAN response to a field in VASP, 4 runs (96 to 101 atoms): 1,964 to 2,367 s each on 16 vCPUs (AMD EPYC).", "r²SCAN response to a field in VASP (again, by damped steps, as the Born charges had missed their sum rule), 2 runs (99 to 101 atoms): 1,619 to 2,868 s each on 16 vCPUs (AMD EPYC, Intel Xeon).", "r²SCAN+rVV10 force constants in VASP, 4 runs (96 to 101 atoms): 985 to 2,125 s each on 16 vCPUs (AMD EPYC, Intel Xeon).", "r²SCAN+rVV10 elastic constants in VASP, 6 runs (96 to 104 atoms): 1,747 to 3,915 s each on 16 vCPUs (AMD EPYC).", "HSE06 levels in VASP, 4 runs (96 to 101 atoms): 226 to 349 s each on 16 vCPUs (AMD EPYC).", "r²SCAN optical spectrum in VASP, 4 runs (96 to 101 atoms): 494 to 991 s each on 16 vCPUs (AMD EPYC)."]}